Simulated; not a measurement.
{"fragment": "Al(CH3CH(CH2)CH3)2(CH3CH(CH3)O)", "formula": "AlC11H25O", "abbreviations": {"CH3CH(CH2)CH3": "isobutyl, C4H9"}, "face": "Al₃Ti(110)", "about": "Part of a network of reactions for the thermal atomic layer deposition of Al3Ti on itself. The slab was cut from the crystal at rev-vdW-DF2's lattice (a = 3.833, c = 8.610 Å), and is 8.1 Å thick, with its lowest 57% of atoms held and Al outermost. In rev-vdW-DF2 it had the lowest surface energy of 23 endings of 9 low-index faces that aren't polar, each in its smallest cell, at chemical potentials midway between those of the film's equilibria with its two neighbouring solids. In rev-vdW-DF2's tests of this slab with Cl, CO and an adatom, a finer k-mesh than the energies' moved an energy of adsorption by up to 0.03 eV (1.9%), a wider cell (where the site was the same) by 0.007 eV (0.5%), and more held layers by 0.07 eV (4.5%), where the percentages are of those energies' mean size.", "method": "Plane-wave PAW DFT. rev-vdW-DF2 made the structures and vibrations, from starts that learned potentials proposed, and r²SCAN+rVV10, optB88-vdW and RPBE are single points on those structures. optB88-vdW is close kin to rev-vdW-DF2, so their agreement shows little, and RPBE has no dispersion, so it binds large fragments too weakly. A star marks what is adsorbed. Each fragment is alone in its cell on a clean face, where a film that grows is crowded and rough. Energies are electronic, with no zero-point energy unless they say so. The slab is Al88Ti24, with its lowest 64 atoms held, in a cell of 1.87 nm² by 27.5 Å, with a dipole correction. Its k-mesh is 2×2 shifted for structures and 2×2 shifted for energies, which are extrapolated from a Gaussian smearing of 0.2 eV. Each energy had a search for lower electronic states. rev-vdW-DF2's also tested for a magnet, and the other methods have spin only where it found one. Free molecules and solids were relaxed in rev-vdW-DF2 too, in cells and meshes of their own, and each method has one cutoff for them and the slab. Atoms count as bonded within 1.22 times the sum of their covalent radii plus 0.1 Å, and hollows of different stacking aren't told apart. Wavenumbers are with the slab held still, so by the reduced mass the stretch of a bond to one of its atoms is too low, by up to about half where that atom is much the lighter.", "search": "The learned potential PET-MAD relaxed 112 starts, which were made by docking it at random sites. It then tried 96 changes to the lowest. Another learned potential relaxed 144 more starts. DFT relaxed 4 of the proposed structures.", "known_errors": ["Against 9 binding energies of H, O and small molecules on Ru, Rh and Ir, derived from measurements, the mean absolute error was 0.33 eV (29% of the mean size) in rev-vdW-DF2, 0.49 (43%) in r²SCAN+rVV10, 0.33 (29%) in optB88-vdW and 0.29 (25%) in RPBE. In rev-vdW-DF2, all of them were too strong. RPBE's error is mostly that of NH₃ and two alkanes, which it binds too weakly or not at all. In rev-vdW-DF2, 7 differences between them of over 0.2 eV (0.61 on average) were 25% off, and 100% had the right sign. So rev-vdW-DF2 missed our pass mark (0.2 eV and 25%, with differences under 50% off and 85% right in sign). Trends between faces are barely tested. No measured case had a halogen, a precursor or a large ligand, or was on Mo or a compound.", "In all 26 whole reactions that were checked against tabulated enthalpies (of metal halides, carbonyls and RuO₄), all four methods put the way from the gaseous precursor to the film too far uphill, by a mean 1.6 to 1.9 eV a molecule (47% to 57% of the mean size). Their spread doesn't show this error, and how it's shared among the steps is unknown.", "A random 75 early fragments were searched again, about three times as hard and from another seed. In rev-vdW-DF2 that found a state over 0.1 eV lower (3% of a mean formation energy) in 6 of them, by at most 0.8 eV. The larger ones among them had had about 50 to 65 starts on PET-MAD, where later ones have 112."], "first_starts_that_became_something_else_on_PET-MAD": {"Al(CH3CH(CH2)CH3)(CH3CH(CH3)O)* + CH3CH(CH2)CH3*": 18}, "adsorption_energy_eV": {"reaction": "Al(CH3CH(CH2)CH3)2(CH3CH(CH3)O)(g) → Al(CH3CH(CH2)CH3)2(CH3CH(CH3)O)*", "rev-vdW-DF2": -1.99, "r²SCAN+rVV10": -2.08, "optB88-vdW": -2.11, "RPBE": -0.31, "range": "1.80 eV, 111% of their mean size (0.12 eV without RPBE)", "signs": "agree"}, "formation_energy_eV": {"reaction": "Al(solid) + 11 CH4(g) + H2O(g) → Al(CH3CH(CH2)CH3)2(CH3CH(CH3)O)* + 10.5 H2(g)", "rev-vdW-DF2": 4.47, "r²SCAN+rVV10": 5.28, "optB88-vdW": 4.06, "RPBE": 8.05, "range": "3.99 eV, 73% of their mean size (1.22 eV without RPBE)", "signs": "agree"}, "desorption": {"about": "Whole, by detailed balance with an ideal gas, assuming that every collision sticks with no barrier, on 15 sites a nm². It may react sooner. The adsorbate's atoms vibrate harmonically on a rigid slab, with imaginary modes and those under 50 cm⁻¹ raised to that, which understates the entropy of what is loosely bound.", "°C": [200, 300, 400], "rev-vdW-DF2_zero_point_change_on_adsorbing_eV": -0.02, "free_energy_of_adsorption_at_10_Pa_eV": {"rev-vdW-DF2": [-0.52, -0.22, 0.08], "r²SCAN+rVV10": [-0.61, -0.31, -0.01], "optB88-vdW": [-0.64, -0.34, -0.04]}, "log10_rate_constant_per_s": {"rev-vdW-DF2": [-1.8, 1.8, 4.3], "r²SCAN+rVV10": [-2.8, 1.0, 3.6], "optB88-vdW": [-3.0, 0.8, 3.4], "range": [1.2, 1.0, 0.9]}, "unbound_at_this_structure_or_too_weakly_bound_for_a_rate_in": ["RPBE"]}, "in_rev-vdW-DF2": {"bonded": "Al to 2 Al and 1 Ti; O to 1 Al", "bonds_to_the_slab_Å": {"Al1–Al(s)": [2.99, 3.13], "Al1–Ti(s)": [3.19], "O38–Al(s)": [1.86]}, "own_bonds_Å": {"Al1–C2": 2.02, "C2–C5": 1.54, "C5–C7": 1.53, "C5–C11": 1.53, "Al1–C15": 2.02, "C15–C18": 1.54, "C18–C20": 1.53, "C18–C24": 1.53, "C28–C32": 1.52, "C32–C34": 1.52, "Al1–O38": 1.9, "C32–O38": 1.46}, "bader_charge_e": -0.65, "bader_charges_e": {"Al1": 1.89, "C2": -0.67, "C5": 0.09, "C7": 0.02, "C11": 0.02, "C15": -0.66, "C18": 0.07, "C20": 0.02, "C24": 0.02, "C28": 0.02, "C32": 0.46, "C34": 0.01, "O38": -1.46}, "work_function_eV": {"clean": 4.31, "with_it": 4.03}, "d_band_centre_of_the_bonded_atoms_when_clean_eV": 1.23, "largest_move_of_a_slab_atom_Å": 0.18, "wavenumbers_cm-1": "23 28 38 47 50 53 64 68 76 88 97 110 115 140 169 179 212 234 236 248 256 263 275 285 313 336 368 377 395 402 409 417 424 551 579 614 624 635 804 807 811 887 897 902 904 911 925 931 941 941 981 998 1045 1047 1090 1122 1143 1144 1155 1157 1159 1183 1194 1264 1290 1307 1312 1316 1341 1343 1346 1346 1359 1360 1362 1373 1384 1421 1424 1427 1431 1433 1438 1439 1443 1444 1447 1449 1454 2705 2808 2856 2886 2891 2909 2914 2915 2918 2923 2925 2925 2942 2969 2977 2983 2985 2986 2989 2992 2992 2998 2999 3013 3018", "structure_Å": "Al1 0.00 0.00 1.93; C2 -1.13 1.49 2.69; H3 -1.92 1.70 1.94; H4 -0.47 2.39 2.66; C5 -1.80 1.46 4.07; H6 -2.46 0.57 4.12; C7 -0.79 1.35 5.22; H8 -0.20 0.42 5.16; H9 -0.09 2.20 5.19; H10 -1.29 1.37 6.20; C11 -2.69 2.70 4.27; H12 -2.08 3.62 4.23; H13 -3.21 2.68 5.24; H14 -3.44 2.77 3.47; C15 0.20 -1.74 2.95; H16 1.13 -2.22 2.59; H17 0.43 -1.41 3.98; C18 -0.92 -2.78 3.03; H19 -1.17 -3.14 2.00; C20 -2.22 -2.21 3.60; H21 -3.01 -2.98 3.64; H22 -2.06 -1.83 4.62; H23 -2.60 -1.38 2.98; C24 -0.49 -4.04 3.79; H25 -1.28 -4.80 3.81; H26 0.41 -4.49 3.33; H27 -0.24 -3.78 4.84; C28 3.63 -0.06 3.42; H29 3.28 -1.09 3.32; H30 4.43 0.13 2.69; H31 4.05 0.07 4.43; C32 2.48 0.92 3.22; H33 1.73 0.77 4.01; C34 2.93 2.38 3.24; H35 2.08 3.06 3.09; H36 3.67 2.56 2.45; H37 3.40 2.62 4.21; O38 1.79 0.65 1.96; Ti(s) -0.16 0.09 -1.26; Al(s) 2.26 0.89 0.18; Al(s) -0.40 -2.41 -0.02"}, "doubts": ["Some of these results are doubtful; see the notes after them."], "notes_on_the_results": {"doubts": ["In DFT 1 of its 4 starts didn't stay whole, and the lowest of those became Al(CH3CH(CH2)CH3)(CH3CH(CH3)O)* + CH3CH(CH2)CH3*, so this minimum may be a high and short-lived one, whose energy is no guide to how strongly the face binds it."]}, "run_times": ["a search for a fragment's poses with the learned potential PET-MAD (150 atoms): 1,498 s on 16 vCPUs (AMD EPYC).", "relaxations with a learned potential, and not DFT (150 atoms): 18 s on one shared H100.", "rev-vdW-DF2 relaxation of a slab, 5 runs (112 to 150 atoms): 39 to 288 s each on 16 vCPUs (AMD EPYC).", "rev-vdW-DF2 single point on a slab, with a search for lower electronic states, 3 runs (112 to 150 atoms): 21 to 255 s each on 16 vCPUs (AMD EPYC).", "r²SCAN+rVV10 single point on a slab, with a search for lower electronic states, 2 runs (112 to 150 atoms): 121 to 425 s each on 16 vCPUs (AMD EPYC, Intel Xeon).", "optB88-vdW single point on a slab, with a search for lower electronic states, 2 runs (112 to 150 atoms): 41 s each on 16 vCPUs (AMD EPYC).", "RPBE single point on a slab, with a search for lower electronic states, 2 runs (112 to 150 atoms): 27 to 41 s each on 16 vCPUs (AMD EPYC, Intel Xeon).", "rev-vdW-DF2 force constants of an adsorbate by finite differences in the DFT code, 7 runs (150 atoms): 591 to 2,327 s each on 16 vCPUs (AMD EPYC, Intel Xeon)."]}